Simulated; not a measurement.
{"formula": "SrCu2O2", "space_group": "I4_1/amd", "property": "relaxed structure and ground state", "method": {"name": "r²SCAN", "program": "ABINIT 10.8.3", "in_general": "The crystal is relaxed with density functional theory in ABINIT, a plane-wave PAW code, using r²SCAN, a meta-GGA functional, with spin. DFT starts from a learned potential's guess (PET-MAD or PET-OMat) where that lies near the starting structure, and from the starting structure too where the guess goes far. A few collinear magnetic orders are tried wherever a moment survives, and the relaxation keeps the starting symmetry unless such an order lowers it. All this is at 0 K, for perfectly ordered crystals, without zero-point energy, spin–orbit coupling, a Hubbard U or long-range dispersion forces. ABINIT's PAW files are the JTH set, which was made with PBE.", "caveats": ["r²SCAN binds monovalent Cu in oxides too weakly against divalent Cu and the metal, by about 0.1 eV for each Cu atom in our test against measurement. So it makes Cu₂O unstable against CuO and Cu, though the real one is stable.", "With this program's PAW files, the formation energies of some oxides, nitrides and fluorides lay 0.04 to 0.07 eV per atom from another program's in tests."]}, "notes": ["r²SCAN binds monovalent Cu in oxides too weakly against divalent Cu and the metal, by about 0.1 eV for each Cu atom in our test against measurement. So it makes Cu₂O unstable against CuO and Cu, though the real one is stable."], "structure": {"origin_choice": 2, "cell": {"a": 5.46, "c": 9.815}, "sites": [["Sr", "4a", 0, 0.75, 0.125], ["Cu", "8d", 0, 0, 0.5], ["O", "8e", 0, 0.25, 0.1242]], "relaxed_in": "r²SCAN", "starting_structure": "a calculated one from the Materials Project", "before_relaxation": {"space_group": "I4_1/amd", "origin_choice": 2, "cell": {"a": 5.451, "c": 9.829}, "sites": [["Sr", "4a", 0, 0.75, 0.125], ["Cu", "8d", 0, 0, 0.5], ["O", "8e", 0, 0.25, 0.1248]]}}, "values": {"volume_Å3_per_atom": 14.63, "density_g_per_cm3": 5.6, "formation_energy_eV_per_atom": -1.513, "band_gap_eV": 2.08, "least_direct_gap_eV": 2.08, "magnetic_order": "none"}, "notes_on_the_results": {"notes": ["Relaxed SrCu₂O₂: space group I4_1/amd, 10 atoms in the primitive cell, 14.63 Å³ per atom, 5.60 g/cm³", "Neighbours: Sr has 6 O (2 at 2.45 and 4 at 2.73 Å) [SrO₆ octahedron, uneven bonds]. Cu has 2 O at 1.84 Å (180° apart) and 2 Cu at 2.73 Å. O has 2 Cu at 1.84 Å (96° apart) and 3 Sr (1 at 2.45 and 2 at 2.73 Å). The shortest Sr–Cu distance is 3.29 Å and Sr–Sr 3.67 Å.", "Formation energy: −1.513 eV per atom, from fcc Sr (space group Fm-3m, ferromagnetic in r²SCAN, unlike the real metal; the moments lower it by about 8 meV per atom), fcc Cu (space group Fm-3m) and O₂ molecules.", "Magnetism: no moments survive from a start with parallel spins.", "Band gap (r²SCAN): 2.08 eV, direct, at Γ."]}, "run_times": {"this_calculation": ["ABINIT, r²SCAN single point, 2 runs (10 atoms): 2.6 min (147 k-points) and 2.9 min (32 k-points, spin-polarised, light settings) on 16 vCPUs.", "The learned potential PET-OMat, finite-difference Hessian to precondition DFT's relaxation (10 atoms): 8 s on 4 vCPUs (AMD EPYC).", "ABINIT, r²SCAN relaxation (10 atoms, 32 k-points, 3 steps): 3.9 min on 16 vCPUs (Intel Xeon).", "ABINIT, r²SCAN single point with band energies (10 atoms, 75 k-points, bands at 64 k-points): 3.2 min on 16 vCPUs (AMD EPYC).", "Together these used 3.4 vCPU-hours."]}}